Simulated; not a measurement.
{"series": "The cleavage of delafossite crystals on (0 0 0 1)", "what_changes": "the crystal", "about": "These values are gathered from the members' own records, and the series may have further members that aren't given here. A pair of members is compared in the methods that have both. The methods disagree on it if two put it in opposite orders, each by more than any stated margin, and it's otherwise too close to tell if one is within that margin. Signs are counted likewise. A percentage is null where the mean size is within the margin. Agreement between methods doesn't show that they're right.", "quantities": [{"quantity": "the lowest relaxed work of separation, in J/m²", "methods_and_checks": ["The work of separation is the energy to part the crystal at a cut, per unit area, and so is the sum of the two new faces' energies. The rigid one moves the two sides apart with no atom relaxed, and the traction is its slope with the opening. r²SCAN relaxed a member in VASP 6.6.1 (a patched build), and any other functional is a single point on its structures, strained to its own lattice but for HSE06 and r²SCAN+rVV10. The main method missed its check against published measurements, most of them taken from abstracts or at second hand: Griffith's toughness was off by 64% (1.3 MPa√m) at the median of 12 measured planes of metallic crystals, and too low in 9, as plastic flow adds to the real one, and the order was right in 60% of the pairs whose measurements differ by over 30%. The plane of lowest toughness was one that is seen to cleave most readily in 36 of 47 crystals."], "members": [{"member": "PdCoO2", "note": "r²SCAN gave the host's atoms at the faces moments of up to 0.57 μB, though the crystal isn't a magnet. It tends to overstate metals' magnetism.", "r2SCAN": 4.05, "PBEsol": 3.67, "RPBE": 2.59, "r2SCAN+rVV10": 4.72}, {"member": "PtCoO2", "note": "r²SCAN gave the host's atoms at the faces moments of up to 0.95 μB, though the crystal isn't a magnet. It tends to overstate metals' magnetism.", "r2SCAN": 4.48, "PBEsol": 4.14, "RPBE": 3.03, "r2SCAN+rVV10": 5.12}], "agreement": {"margin": 0.03, "all methods": {"on_each_member's_sign": {"agree": 2, "disagree": 0}, "on_each_pair's_order": {"agree": 1, "disagree": 0}}, "PBEsol against r2SCAN": {"on_each_member's_sign": {"agree": 2, "disagree": 0}, "on_each_pair's_order": {"agree": 1, "disagree": 0}, "mean_difference": -0.36, "mean_absolute_difference_as_percent_of_the_mean_size": 8.4, "mean_absolute_difference_in_changes_between_members_as_percent_of_their_mean_size": 9.3}, "RPBE against r2SCAN": {"on_each_member's_sign": {"agree": 2, "disagree": 0}, "on_each_pair's_order": {"agree": 1, "disagree": 0}, "mean_difference": -1.46, "mean_absolute_difference_as_percent_of_the_mean_size": 34.1, "mean_absolute_difference_in_changes_between_members_as_percent_of_their_mean_size": 2.3}, "r2SCAN+rVV10 against r2SCAN": {"on_each_member's_sign": {"agree": 2, "disagree": 0}, "on_each_pair's_order": {"agree": 1, "disagree": 0}, "mean_difference": 0.655, "mean_absolute_difference_as_percent_of_the_mean_size": 15.4, "mean_absolute_difference_in_changes_between_members_as_percent_of_their_mean_size": 7.0}}}, {"quantity": "the rigid work of separation, in J/m²", "methods_and_checks": ["The work of separation is the energy to part the crystal at a cut, per unit area, and so is the sum of the two new faces' energies. The rigid one moves the two sides apart with no atom relaxed, and the traction is its slope with the opening. r²SCAN relaxed a member in VASP 6.6.1 (a patched build), and any other functional is a single point on its structures, strained to its own lattice but for HSE06 and r²SCAN+rVV10. The main method missed its check against published measurements, most of them taken from abstracts or at second hand: Griffith's toughness was off by 64% (1.3 MPa√m) at the median of 12 measured planes of metallic crystals, and too low in 9, as plastic flow adds to the real one, and the order was right in 60% of the pairs whose measurements differ by over 30%. The plane of lowest toughness was one that is seen to cleave most readily in 36 of 47 crystals."], "members": [{"member": "PdCoO2", "note": "r²SCAN gave the host's atoms at the faces moments of up to 0.57 μB, though the crystal isn't a magnet. It tends to overstate metals' magnetism.", "r2SCAN": 4.34, "PBEsol": 3.82, "RPBE": 2.75, "r2SCAN+rVV10": 4.9}, {"member": "PtCoO2", "note": "r²SCAN gave the host's atoms at the faces moments of up to 0.95 μB, though the crystal isn't a magnet. It tends to overstate metals' magnetism.", "r2SCAN": 4.95, "PBEsol": 4.32, "RPBE": 3.28, "r2SCAN+rVV10": 5.46}], "agreement": {"margin": 0.03, "all methods": {"on_each_member's_sign": {"agree": 2, "disagree": 0}, "on_each_pair's_order": {"agree": 1, "disagree": 0}}, "PBEsol against r2SCAN": {"on_each_member's_sign": {"agree": 2, "disagree": 0}, "on_each_pair's_order": {"agree": 1, "disagree": 0}, "mean_difference": -0.575, "mean_absolute_difference_as_percent_of_the_mean_size": 12.4, "mean_absolute_difference_in_changes_between_members_as_percent_of_their_mean_size": 18.0}, "RPBE against r2SCAN": {"on_each_member's_sign": {"agree": 2, "disagree": 0}, "on_each_pair's_order": {"agree": 1, "disagree": 0}, "mean_difference": -1.63, "mean_absolute_difference_as_percent_of_the_mean_size": 35.1, "mean_absolute_difference_in_changes_between_members_as_percent_of_their_mean_size": 13.1}, "r2SCAN+rVV10 against r2SCAN": {"on_each_member's_sign": {"agree": 2, "disagree": 0}, "on_each_pair's_order": {"agree": 1, "disagree": 0}, "mean_difference": 0.535, "mean_absolute_difference_as_percent_of_the_mean_size": 11.5, "mean_absolute_difference_in_changes_between_members_as_percent_of_their_mean_size": 8.2}}}, {"quantity": "the peak of the rigid traction, in GPa", "methods_and_checks": ["The work of separation is the energy to part the crystal at a cut, per unit area, and so is the sum of the two new faces' energies. The rigid one moves the two sides apart with no atom relaxed, and the traction is its slope with the opening. r²SCAN relaxed a member in VASP 6.6.1 (a patched build), and any other functional is a single point on its structures, strained to its own lattice but for HSE06 and r²SCAN+rVV10. The main method missed its check against published measurements, most of them taken from abstracts or at second hand: Griffith's toughness was off by 64% (1.3 MPa√m) at the median of 12 measured planes of metallic crystals, and too low in 9, as plastic flow adds to the real one, and the order was right in 60% of the pairs whose measurements differ by over 30%. The plane of lowest toughness was one that is seen to cleave most readily in 36 of 47 crystals."], "members": [{"member": "PdCoO2", "note": "r²SCAN gave the host's atoms at the faces moments of up to 0.57 μB, though the crystal isn't a magnet. It tends to overstate metals' magnetism.", "r2SCAN": 38.3, "PBEsol": 35.9, "RPBE": 26.6, "r2SCAN+rVV10": 40.4}, {"member": "PtCoO2", "note": "r²SCAN gave the host's atoms at the faces moments of up to 0.95 μB, though the crystal isn't a magnet. It tends to overstate metals' magnetism.", "r2SCAN": 45.8, "PBEsol": 42.2, "RPBE": 33.0, "r2SCAN+rVV10": 48.0}], "agreement": {"margin": 0.3, "all methods": {"on_each_member's_sign": {"agree": 2, "disagree": 0}, "on_each_pair's_order": {"agree": 1, "disagree": 0}}, "PBEsol against r2SCAN": {"on_each_member's_sign": {"agree": 2, "disagree": 0}, "on_each_pair's_order": {"agree": 1, "disagree": 0}, "mean_difference": -3.0, "mean_absolute_difference_as_percent_of_the_mean_size": 7.1, "mean_absolute_difference_in_changes_between_members_as_percent_of_their_mean_size": 16.0}, "RPBE against r2SCAN": {"on_each_member's_sign": {"agree": 2, "disagree": 0}, "on_each_pair's_order": {"agree": 1, "disagree": 0}, "mean_difference": -12.2, "mean_absolute_difference_as_percent_of_the_mean_size": 29.1, "mean_absolute_difference_in_changes_between_members_as_percent_of_their_mean_size": 14.7}, "r2SCAN+rVV10 against r2SCAN": {"on_each_member's_sign": {"agree": 2, "disagree": 0}, "on_each_pair's_order": {"agree": 1, "disagree": 0}, "mean_difference": 2.15, "mean_absolute_difference_as_percent_of_the_mean_size": 5.1, "mean_absolute_difference_in_changes_between_members_as_percent_of_their_mean_size": 1.3}}}, {"quantity": "Griffith's toughness at its least, in MPa√m", "methods_and_checks": ["The work of separation is the energy to part the crystal at a cut, per unit area, and so is the sum of the two new faces' energies. The rigid one moves the two sides apart with no atom relaxed, and the traction is its slope with the opening. r²SCAN relaxed a member in VASP 6.6.1 (a patched build), and any other functional is a single point on its structures, strained to its own lattice but for HSE06 and r²SCAN+rVV10. The main method missed its check against published measurements, most of them taken from abstracts or at second hand: Griffith's toughness was off by 64% (1.3 MPa√m) at the median of 12 measured planes of metallic crystals, and too low in 9, as plastic flow adds to the real one, and the order was right in 60% of the pairs whose measurements differ by over 30%. The plane of lowest toughness was one that is seen to cleave most readily in 36 of 47 crystals."], "members": [{"member": "PdCoO2", "note": "r²SCAN gave the host's atoms at the faces moments of up to 0.57 μB, though the crystal isn't a magnet. It tends to overstate metals' magnetism.", "r2SCAN": 1.16}, {"member": "PtCoO2", "note": "r²SCAN gave the host's atoms at the faces moments of up to 0.95 μB, though the crystal isn't a magnet. It tends to overstate metals' magnetism.", "r2SCAN": 1.37}]}]}